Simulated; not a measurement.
{"formula": "Cs2KNp2O7", "space_group": "P-1", "property": "electric field gradients and quadrupole couplings", "method": {"name": "r²SCAN+U (U = 1 eV on Np)", "program": "dft", "known_error": "In our tests on 74 crystals, none a known magnet or with a U, 83 quadrupole couplings lay typically 10% from the measured ones, but small ones can be far off, and in four salts with nearly degenerate d orbitals Fe's Mössbauer splittings were mostly 1.6 to 3 times too large."}, "notes": ["The gradients are for atoms at rest. Vzz is the tensor's principal value of largest size. A coupling is the size of eQVzz/h, for the isotope's tabulated quadrupole moment Q (Stone, IAEA, INDC(NDS)-0833, 2021). A site's number counts its element's sites in the structure's order.", "Spin–orbit coupling is left out, which can move the gradients at and beside Np. In our tests it moved some heavy elements' by next to nothing, and Bi's in Bi₂Se₃ by over half.", "The gradients are those of the magnetic state, whose order, uneven filling of the orbitals or slight distortion can give a site a gradient or an asymmetry that the structure's symmetry forbids. Where it makes a site's atoms differ, the largest is given. An NQR line leaves out the hyperfine field of that order, which would split it.", "The remaining notes are on the crystal's structure and ground state.", "The ground state's moments on neptunium are the spins alone, without the orbital moments that spin–orbit coupling brings. The real moments on neptunium, and their order, may be quite different, or they may vanish.", "With spin–orbit coupling a gap in r²SCAN+U is usually too narrow, so it needn't be nearer the real one than the gap without.", "r²SCAN+U can choose the wrong magnetic order, or give one to a crystal that really has none.", "With a U, an order of the f orbitals can distort a crystal far more than it really does."], "caution": "The crystal's structure or ground state is in some doubt; see the notes after the results.", "values": {"sites": {"Cs1": {"Vzz_1e21_V_per_m2": -2.37, "asymmetry": 0.51, "isotope": "133Cs", "quadrupole_coupling_size_MHz": 0.197, "highest_NQR_line_MHz": 0.041}, "Cs2": {"Vzz_1e21_V_per_m2": -3.67, "asymmetry": 0.67, "isotope": "133Cs", "quadrupole_coupling_size_MHz": 0.304, "highest_NQR_line_MHz": 0.062}, "K": {"Vzz_1e21_V_per_m2": -0.42, "asymmetry": 0.07, "Vzz_axis": "at 42° to its shortest bond (to O)", "isotope": "39K", "quadrupole_coupling_size_MHz": 0.617, "highest_NQR_line_MHz": 0.309}, "Np1": {"Vzz_1e21_V_per_m2": null}, "Np2": {"Vzz_1e21_V_per_m2": null}, "O1": {"Vzz_1e21_V_per_m2": 2.1, "asymmetry": 0.04, "isotope": "17O", "quadrupole_coupling_size_MHz": 1.3, "highest_NQR_line_MHz": 0.389}, "O2": {"Vzz_1e21_V_per_m2": 3.21, "asymmetry": 0.25, "isotope": "17O", "quadrupole_coupling_size_MHz": 1.99, "highest_NQR_line_MHz": 0.588}, "O3": {"Vzz_1e21_V_per_m2": 3.22, "asymmetry": 0.19, "isotope": "17O", "quadrupole_coupling_size_MHz": 1.99, "highest_NQR_line_MHz": 0.593}, "O4": {"Vzz_1e21_V_per_m2": 4.58, "asymmetry": 0.02, "isotope": "17O", "quadrupole_coupling_size_MHz": 2.84, "highest_NQR_line_MHz": 0.851}, "O5": {"Vzz_1e21_V_per_m2": 3.2, "asymmetry": 0.24, "isotope": "17O", "quadrupole_coupling_size_MHz": 1.98, "highest_NQR_line_MHz": 0.589}, "O6": {"Vzz_1e21_V_per_m2": 3.13, "asymmetry": 0.15, "isotope": "17O", "quadrupole_coupling_size_MHz": 1.94, "highest_NQR_line_MHz": 0.579}, "O7": {"Vzz_1e21_V_per_m2": 2.3, "asymmetry": 0.06, "isotope": "17O", "quadrupole_coupling_size_MHz": 1.43, "highest_NQR_line_MHz": 0.427}}}, "structure": {"cell": {"a": 6.139, "b": 6.142, "c": 12.184, "alpha": 89.86, "beta": 75.55, "gamma": 89.97}, "sites": [["Cs", "2i", 0.0584, 0.2504, 0.3819], ["Cs", "2i", 0.4404, 0.2494, 0.6197], ["K", "2i", 0.2494, 0.2494, 0.0001], ["Np", "2i", 0.159, 0.7505, 0.1809], ["Np", "2i", 0.3397, 0.7496, 0.8214], ["O", "2i", 0.0754, 0.7505, 0.3482], ["O", "2i", 0.0768, 0.4868, 0.8241], ["O", "2i", 0.0779, 0.0105, 0.8242], ["O", "2i", 0.2531, 0.7515, 0.9908], ["O", "2i", 0.3993, 0.9884, 0.1759], ["O", "2i", 0.4008, 0.5116, 0.176], ["O", "2i", 0.4232, 0.7473, 0.6591]], "relaxed_in": "r²SCAN+U (U = 1 eV on Np)", "starting_structure": "a calculated one from the Alexandria database"}, "ground_state": {"method": "r²SCAN+U", "program": "dft", "energy_above_hull_meV_per_atom": 31, "magnetic_order": "antiferromagnetic"}, "notes_on_the_results": {"notes": ["In 10²¹ V/m², Vzz comes out as +14.1 (asymmetry 0.09) at Np1 and +16.0 (asymmetry 0.22) at Np2. That isn't given as a value, since the f shell may be partly filled, and this calculation can't be relied on for which of its orbitals are filled.", "The remaining notes are on the crystal's structure and ground state.", "The crystal's structure is within 0.1 Å of space group Cmcm.", "The crystal's relaxation began in space group I4/mmm with 12 atoms in the primitive cell, and didn't keep that symmetry.", "The electrons with a U may settle in several states, and this is the lowest that a search found in this cell."]}, "run_times": {"this_property": ["r²SCAN+U single point with electric field gradients (24 atoms, 96 k-points, spin-polarised): 5.0 min on 16 vCPUs (Intel Xeon)."]}}